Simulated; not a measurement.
{"step": "Si–Si + H₂ → Si–H + H–Si", "site": "a vacancy of O", "place": "0.0 Å into the amorphous SiO₂ from interface 1, 4H-SiC(11-20) under SiO₂", "stack": "SiO₂ on 4H-SiC(11-20)", "series": ["the reactions of one O vacancy (at O215, a vacancy of O) in a stack of SiO₂ on 4H-SiC(11-20), by the reagent", "the step Si–Si + H₂ → Si–H + H–Si, at the O vacancy of amorphous SiO₂ in a stack of SiO₂ on 4H-SiC(11-20), by its depth at interface 1, 4H-SiC(11-20) under SiO₂"], "model": "The clean cell has 247 atoms and is 10.7 × 10.1 Å in the plane. It repeats 15 Å of 4H-SiC and 11 Å of amorphous SiO₂, with no vacuum. In the plane the 4H-SiC has r²SCAN's lattice constant (a = 3.078 Å). The film is one small, fully bonded network of about 2.2 g/cm³, which stands in for the glass. Interface 1 has seven Si–O, four C–Si and three C–O bonds to the film. Interface 2 has seven Si–O, five C–Si and two C–O bonds to the film. The cell is one of 48 networks that were annealed by switching bonds under a model of springs, with four H atoms on chosen sorts of site. The learned potential PET-MAD relaxed the lowest, and r²SCAN chose among eight for a low energy, a clean gap, a small field in the channel and a usual density. The cell was aged until 47 anneals and pushes with PET-MAD proposed nothing that r²SCAN put 0.01 eV lower. r²SCAN then relaxed its atoms and its period. A real interface has many local structures, and this is only one.", "method": "Plane-wave PAW DFT in our DFT code, with waves that fade out about a cutoff of 510 eV and end at 561, the one k-point (¼, ¼, ¼) and 0.01 eV of Gaussian smearing. A model of springs sketched routes for this step, with its possible partners and the sides from which they meet. A learned potential followed those, and proposed 2 routes. The meta-GGA r²SCAN took a single point at each one's top, and relaxed the ends of each, with all atoms free in a fixed lattice. It ran a climbing-image nudged elastic band of five inner images on 2 of them, and the one with about the lowest top is given, with a preference for the named bonds and for low ends. The screened hybrid HSE06 then relaxed that route's ends and band again. The values in the double range-separated hybrid HISS are single points on HSE06's structures. The values in r²SCAN+rVV10 and the GGA RPBE are single points on r²SCAN's structures. The periodic images of each stage's fitted dipole are removed by this study's own model of layered dielectrics. Every functional's start, top and end were solved with a search for lower electronic states. This is one step at one site of one model, and another mechanism can be lower. The energies have no vibrations, tunnelling or temperature.", "known_errors": "Against 10 measured activation energies of H₂'s reaction with dangling bonds and of the H's loss, with zero-point terms, HSE06 was 0.35 eV off on average (16% of their size). That missed our marks, but beat predicting no change between like cases. The others' mean misses were: HISS 0.36 eV (17%), r²SCAN 0.39 eV (18%). At the Si and Ge of a channel, its barriers counted from H₂ in the gas were on average 0.33 eV too low (21%), and its energies to free an H atom 0.48 eV too high (18%). Some of the measured barriers count from H₂ dissolved in the oxide, which could move that first error by 0.1 eV (6%) either way. Those are all in Si, SiGe, SiC or SiO₂, and no other material's, passivant's or step's energy was checked. In 162 cases drawn at random, a wider search from another seed found a top over 0.1 eV lower in r²SCAN for 11, by up to 1.05 eV (65% of its barrier). In 124 cases, VASP's r²SCAN barrier on the same structures differed by 0.01 eV on average (0.9%). A site alone was relaxed once from the clean stack's structure, with no search for lower forms. ", "notes": ["In HSE06 and r²SCAN an atom over 5 Å away moves by over 0.4 Å between the ends, so the energies may include a change in the stack itself.", "In r²SCAN another route's start, with the reactants placed otherwise, lies 0.36 eV under this one's, so the barrier from there is that much higher."], "conventions": "The reaction energy is the end's less the start's. Each is this route's own local minimum, with the reactants or the products side by side, and their lowest form can lie well under it. Atoms keep their numbers in the clean stack, but for added ones and the site's own H, which follow those, and z runs across the layers. Each near atom is given in one periodic image, so a bond may cross the cell's edge. An IAO charge is an atom's charge in our DFT code's intrinsic atomic orbitals.", "bonds_in_HSE06": {"broken": ["Si151–Si181", "H248–H249"], "formed": ["Si151–H248", "Si181–H249"]}, "barrier_eV": {"HSE06": 1.84, "HISS": 2.02, "r²SCAN": 1.8, "r²SCAN+rVV10": 1.8, "RPBE": 1.72}, "reverse_barrier_eV": {"HSE06": 1.86, "HISS": 2.11, "r²SCAN": 1.8, "r²SCAN+rVV10": 1.78, "RPBE": 1.66}, "reaction_energy_eV": {"HSE06": -0.02, "HISS": -0.1, "r²SCAN": 0.0, "r²SCAN+rVV10": 0.02, "RPBE": 0.06}, "eV over the neutral site alone and H₂ in the gas": {"start": {"HSE06": 0.43, "HISS": 0.36, "r²SCAN": 0.39, "r²SCAN+rVV10": 0.29, "RPBE": 0.75}, "top": {"HSE06": 2.27, "HISS": 2.38, "r²SCAN": 2.19, "r²SCAN+rVV10": 2.09, "RPBE": 2.47}, "end": {"HSE06": 0.41, "HISS": 0.27, "r²SCAN": 0.38, "r²SCAN+rVV10": 0.31, "RPBE": 0.81}}, "agreement_of_the_functionals": {"spread_of_the_barrier": "0.30 eV, or 16% of HSE06's barrier", "all_give_the_reaction_energy_one_sign": false}, "paths": {"HSE06": {"distance_along_it_angstrom": [0.0, 0.9, 1.74, 3.02, 4.1, 5.46, 7.11], "uncorrected_energy_eV": [0.0, 0.04, 0.01, 0.34, 1.84, 0.23, -0.02], "lengths_angstrom": {"Si151–Si181": [2.42, 2.43, 2.42, 2.45, 2.68, 3.06, 3.3], "Si151–H248": [3.09, 2.86, 3.04, 2.52, 1.71, 1.47, 1.45], "Si181–H249": [2.86, 3.3, 2.77, 2.36, 1.82, 1.43, 1.44], "H248–H249": [0.74, 0.74, 0.74, 0.74, 1.09, 1.78, 1.76]}}, "r²SCAN": {"distance_along_it_angstrom": [0.0, 1.02, 2.17, 3.7, 4.68, 5.76, 6.78], "uncorrected_energy_eV": [0.0, 0.01, 0.13, 1.8, 0.5, 0.12, 0.0], "lengths_angstrom": {"Si151–Si181": [2.42, 2.42, 2.43, 2.67, 3.02, 3.19, 3.3], "Si151–H248": [3.1, 3.13, 2.87, 1.72, 1.49, 1.45, 1.45], "Si181–H249": [2.87, 2.83, 2.46, 1.81, 1.44, 1.43, 1.44], "H248–H249": [0.74, 0.74, 0.74, 1.1, 1.71, 1.76, 1.77]}}}, "hydrogen's_vibrations_in_r²SCAN": {"moving_atoms_with_all_others_held": ["H248", "H249"], "harmonic_modes_per_cm": {"start": [153, 246, 337, 418, 599, 4481], "top": ["1197i", 783, 1022, 1178, 1546, 1836], "end": [704, 796, 816, 1103, 2377, 2421], "H₂ in the gas": [4437]}, "zero_point_energy_to_add_eV": {"barrier": {"H": 0.008, "D": 0.006}, "top_over_H₂_in_the_gas": {"H": 0.12, "D": 0.08}, "reverse_barrier": {"H": -0.115, "D": -0.081}, "reaction_energy": {"H": 0.123, "D": 0.087}}}, "rates": {"about": "Estimates as (kT/h) exp(−barrier/kT), with any zero-point term above, and with no entropy or tunnelling. They are for atoms that already lie as at that end, so the supply of a reactant isn't in them. A barrier under 0.15 eV has none, nor has a path with no top between its ends, or an end that is held or that lies over a dip. The isotope ratio is from the harmonic partition functions of the modes above. An error of 0.1 eV is a factor of 18 at 125 °C, and of 6 at 400 °C.", "forward at 125 °C": {"log10_per_second": {"HSE06": -10.5, "HISS": -12.8, "r²SCAN": -10.0, "r²SCAN+rVV10": -10.0, "RPBE": -9.0}, "spread_in_decades": 3.8, "rate_over_that_with_D_for_every_moving_H": 2.1}, "forward at 400 °C": {"log10_per_second": {"HSE06": -0.7, "HISS": -2.0, "r²SCAN": -0.4, "r²SCAN+rVV10": -0.4, "RPBE": 0.2}, "spread_in_decades": 2.2, "rate_over_that_with_D_for_every_moving_H": 2.1}, "reverse at 125 °C": {"log10_per_second": {"HSE06": -9.2, "HISS": -12.3, "r²SCAN": -8.4, "r²SCAN+rVV10": -8.2, "RPBE": -6.6}, "spread_in_decades": 5.7, "rate_over_that_with_D_for_every_moving_H": 3.0}, "reverse at 400 °C": {"log10_per_second": {"HSE06": 0.1, "HISS": -1.8, "r²SCAN": 0.5, "r²SCAN+rVV10": 0.7, "RPBE": 1.6}, "spread_in_decades": 3.4, "rate_over_that_with_D_for_every_moving_H": 2.1}}, "electrons_in_HSE06": {"gap of 4H-SiC, eV": 3.13, "start": {"iao_charges": {"H248": 0.0, "H249": 0.0, "Si181": 1.23, "Si151": 0.74}}, "top": {"iao_charges": {"H248": -0.18, "H249": 0.05, "Si181": 1.21, "Si151": 0.99}, "localised orbitals over the valence edge of 4H-SiC": [{"eV": 0.65, "spin": "both", "filling": 1.0, "largest_shares": {"H248": 0.23, "H249": 0.12, "Si181": 0.12, "C138": 0.07}}]}, "end": {"iao_charges": {"H248": -0.1, "H249": -0.15, "Si181": 1.34, "Si151": 0.9}}}, "ends_in_HSE06": {"start": [{"atom": "H248", "bonds_angstrom": {"H249": 0.739}}, {"atom": "H249", "bonds_angstrom": {"H248": 0.739}}, {"atom": "Si181", "bonds_angstrom": {"O218": 1.622, "O206": 1.681, "C150": 1.939, "Si151": 2.42}, "bond_angles_degrees": [95.6, 103.4, 105.1, 107.2, 111.3, 130.3]}, {"atom": "Si151", "bonds_angstrom": {"C152": 1.889, "C138": 1.904, "C158": 1.949, "Si181": 2.42}, "bond_angles_degrees": [88.9, 104.3, 107.2, 111.6, 112.0, 130.1]}], "end": [{"atom": "H248", "bonds_angstrom": {"Si151": 1.447}}, {"atom": "H249", "bonds_angstrom": {"Si181": 1.445}}, {"atom": "Si181", "bonds_angstrom": {"H249": 1.445, "O218": 1.626, "O206": 1.683, "C150": 1.883}, "bond_angles_degrees": [99.7, 101.8, 109.8, 111.3, 113.6, 120.9]}, {"atom": "Si151", "bonds_angstrom": {"H248": 1.447, "C158": 1.869, "C152": 1.887, "C138": 1.89}, "bond_angles_degrees": [97.6, 109.7, 109.8, 109.9, 114.7, 114.8]}]}, "near_atoms_in_HSE06_angstrom": {"start": {"H249": [0.54, 0.26, 1.49], "H248": [0.89, -0.4, 1.44], "Si151": [0.45, 0.13, -1.57], "Si181": [-1.47, -0.68, -0.32], "O206": [-1.02, -2.3, -0.37], "O218": [-1.95, -0.36, 1.19], "C152": [0.53, 2.02, -1.59], "O236": [0.24, 2.44, 1.29], "Si168": [-0.42, 2.76, -0.16], "C158": [2.28, -0.52, -1.61], "O213": [-1.93, 2.17, -0.4], "C138": [-0.34, -0.56, -3.16], "O216": [3.02, -0.74, 1.1], "Si185": [3.33, 0.17, -0.22], "O197": [1.82, -2.81, -0.12], "O201": [-0.69, -0.85, 3.42], "C150": [-2.95, -0.59, -1.57], "Si170": [-2.13, -0.77, 2.74], "C156": [-1.31, -3.04, -1.59], "Si157": [2.27, -2.4, -1.67], "Si131": [-2.12, 0.04, -3.17], "Si159": [2.3, 2.55, -1.59], "Si189": [3.08, -2.36, 0.81], "Si141": [-0.32, 2.61, -3.17], "Si187": [0.47, 3.06, 2.78], "Si149": [-3.1, -2.48, -1.67], "O245": [0.53, 2.0, 3.99], "Si139": [3.22, 0.1, -3.14], "Si119": [0.55, 0.08, -4.67], "H162": [-3.76, -2.98, -0.45]}, "top, those over 0.1 Å from the start": {"H249": [0.0, 0.0, 0.0], "H248": [1.03, 0.31, 0.15], "Si151": [0.58, 0.17, -1.49], "Si181": [-1.66, -0.69, -0.29], "O218": [-2.2, -0.44, 1.22], "O201": [-0.57, -0.78, 3.23]}, "end, those over 0.1 Å from the start": {"H249": [-1.06, 0.24, 0.44], "H248": [0.37, -0.41, -0.37], "Si151": [0.72, 0.15, -1.66], "Si181": [-1.97, -0.79, 0.01], "O206": [-1.11, -2.2, -0.34], "O218": [-2.86, -0.96, 1.36], "C158": [2.47, -0.49, -1.74], "O216": [2.93, -0.66, 1.03], "O197": [1.8, -2.74, -0.21], "O201": [-0.79, -0.81, 3.14], "Si170": [-2.37, -1.08, 2.88], "Si157": [2.34, -2.36, -1.73], "Si189": [3.03, -2.28, 0.77], "Si187": [0.36, 3.04, 2.8], "O245": [0.35, 2.0, 4.02], "Si139": [3.32, 0.14, -3.23]}}, "other_routes_in_r²SCAN": ["Its top lies 0.16 eV over the given one's."], "run_times": ["r²SCAN relaxation in our DFT code (247 atoms): 31 s on 16 vCPUs (AMD EPYC).", "r²SCAN single point with a search for lower states in our DFT code, 2 runs (246 to 247 atoms): 78 to 101 s each on 16 vCPUs (AMD EPYC, Intel Xeon).", "sketches of the reaction's routes from a model of springs: 5 s on 2 vCPUs (AMD EPYC).", "searches for saddles and their ends with a learned potential, and not DFT (248 atoms): 19 s on one shared H100.", "r²SCAN single point in our DFT code, 2 runs (248 atoms): 25 to 73 s each on 16 vCPUs (AMD EPYC, Intel Xeon).", "r²SCAN relaxation of a reaction's end in our DFT code, 4 runs (248 atoms): 57 to 256 s each on 16 vCPUs (AMD EPYC, Intel Xeon).", "r²SCAN elastic band in our DFT code, 2 runs (248 atoms): 43 to 58 s each on one H100.", "r²SCAN single point with a search for lower states in our DFT code, 3 runs (248 atoms): 10 to 13 s each on one H100.", "r²SCAN relaxation of a reaction's end in our DFT code (246 atoms): 16 s on one H100.", "HSE06 relaxation in our DFT code (247 atoms): 183 s on 16 vCPUs (AMD EPYC).", "HSE06 single point with a search for lower states in our DFT code (247 atoms): 29 s on one H200.", "HSE06 relaxation of a reaction's end in our DFT code (248 atoms): 417 s on 16 vCPUs (Intel Xeon).", "HSE06 relaxation of a reaction's end in our DFT code, 2 runs (246 to 248 atoms): 13 to 23 s each on one H100.", "HSE06 elastic band in our DFT code (248 atoms): 95 s on one H100.", "HSE06 single point with a search for lower states in our DFT code, 4 runs (246 to 248 atoms): 25 to 35 s each on one H100.", "HISS single point with a search for lower states in our DFT code, 4 runs (246 to 248 atoms): 40 to 45 s each on one H100.", "HISS single point with a search for lower states in our DFT code (247 atoms): 47 s on one H200.", "RPBE single point with a search for lower states in our DFT code, 3 runs (248 atoms): 10 to 14 s each on one H100.", "RPBE single point with a search for lower states in our DFT code, 2 runs (246 to 247 atoms): 61 to 68 s each on 16 vCPUs (AMD EPYC, Intel Xeon).", "r²SCAN+rVV10 single point with a search for lower states in our DFT code, 3 runs (248 atoms): 12 to 15 s each on one H100.", "r²SCAN+rVV10 single point with a search for lower states in our DFT code, 2 runs (246 to 247 atoms): 92 to 171 s each on 16 vCPUs (Intel Xeon).", "r²SCAN displacements of hydrogen in our DFT code, 3 runs (248 atoms): 188 to 282 s each on 16 vCPUs (AMD EPYC, Intel Xeon)."]}